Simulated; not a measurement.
{"material": "GaSe-type Ga₂SSe (S–Ga–Ga–Se from the bottom) on PtSe₂, parallel", "series": ["One layer on PtSe₂, parallel, on a common lattice: the upper layer changes", "GaSe-type Ga₂SSe (S–Ga–Ga–Se from the bottom) on one layer, parallel, on a common lattice: the lower layer changes"], "method": "Plane-wave PAW DFT in VASP, with static nuclei and a dipole correction, for a free-standing stack. It's relaxed in r²SCAN+rVV10 at 480 eV and 12×12 k-points, and again in each of rev-vdW-DF2, optB86b-vdW and LDA, on that method's own lattice. The layers are strained to one lattice, at which their tensions cancel, so there is no moiré. HSE06-D3(BJ) gives single points on the r²SCAN+rVV10 structures, at 350 eV and 9×9 k-points. Levels are generalised Kohn–Sham ones, on the mesh and the lines of symmetry, or for HSE06 on its mesh and at the main method's edges and valleys. Spin–orbit coupling is left out unless it's named, and starts with spin were tried in r²SCAN+rVV10. Each layer's type of structure is assumed, and it may never have been made in that form. The whole upper layer is shifted along the cell's long diagonal, and at each shift only its mean place in the plane is held. Each stacking keeps its symmetry, which in the hollows is threefold. Barriers and stresses are read from a Fourier series through those energies and slopes. Real bilayers switch by moving their walls, so the barrier gives no coercive field. The FFT grids are set by hand, so that compared runs share them, and VASP warns wherever one is under its accurate size.", "definitions": "In the eclipsed stacking the facing anions lie over each other, and the hollow ones are a third and two thirds of the cell's long diagonal from it. A stacking's letters are its planes' sites from the bottom, with capitals for the anions and a space between layers. Two layers are parallel if the sites run the same way from the first plane of each to its second. The binding energy is against the layers alone on the same lattice, per area of one interface, and a spacing is between the facing planes of atoms. The potential's step is the electrostatic potential in the vacuum above less that below, and so is positive where the dipole points up. An electron's vacuum level is that much higher below than above. The polarisation is the dipole per area, which is ε₀ times the step. The moved electrons are those that cross the middle of a gap as the layers are put together.", "known_errors": ["Against measurements, r²SCAN+rVV10's mean absolute error, as a share of their mean, is 16% for the steps of BN's and four dichalcogenides' parallel stacks of 2 to 6 layers (chiefly Wang et al., arXiv:2108.07659, and Cao et al., arXiv:2407.20303; 14 values, mostly too low; 18% in changes between like cases, with 13 of 16 the right way; mark met); 2.8% for a BN bilayer's steps up to 1.7 GPa (arXiv:2609.30491; 5 values, mostly too high; 13% in changes between like cases, with 10 of 10 the right way; mark met); 6% for the splittings at K between the layers of WSe₂ (2 values; 36% in changes between like cases, with 1 of 1 the right way; mark met); 7% for bilayers' shear modes (10 values, mostly too low; 29% in changes between like cases, with 4 of 4 the right way; mark met); 6% for their breathing modes (7 values, mostly too low; 48% in changes between like cases, with 5 of 5 the right way; mark met); 51% for a shear wall's width in WS₂ (Weston et al., arXiv:1911.12664, who don't define it; 1 value, too high; mark missed); 0.3% for hexagonal layers' lattice constants, against their bulk crystals' (11 values, mostly too high; 2.2% in changes between like cases, with 53 of 53 the right way; mark met); 1.6% for the distances between layers' middles, against their bulk crystals' (13 values, mostly too high; 3.4% in changes between like cases, with 67 of 67 the right way; mark met). The marks are our own, and were set beforehand.", "Barriers and binding energies weren't checked against measurements. In an early sample of these bilayers, the bridge's energy differs from the RPA's by 6% (40 cases, and 30% at worst) in r²SCAN+rVV10, and by 77% (40 cases, mostly above, and 124% at worst) in HSE06-D3(BJ). Neither the RPA nor HSE06-D3(BJ) has its own spacings, on which that energy depends steeply.", "The LDA has no long-range dispersion. Its binding energies in an early sample of bilayers differ from r²SCAN+rVV10's by 34% (144 cases, mostly below, and 50% at worst).", "In an early sample, Quantum ESPRESSO differs from VASP by 7% (47 cases, mostly below, and at worst −9.9 against +1.9 mV) in the step, and 11% (56 cases, mostly below, and 18% at worst) in the bridge's energy. Each such percentage is the sum of the differences' sizes over the sum of the values'. A later case can differ by more than the sample's worst.", "A Janus layer's own step differs between the codes through Quantum ESPRESSO's potentials, which were made for PBE. In one MoSSe layer its step is 11% under VASP's with PseudoDojo's and 5% over with SG15's, while harder potentials move VASP's by under 2%.", "Band edges and gaps weren't checked against measurements. These methods' gaps, HSE06's included, are usually under a free layer's quasiparticle gap."], "layers_from_the_bottom": [{"layer": "PtSe₂", "structure": "octahedral (T)", "r²SCAN+rVV10": {"own_lattice_constant_A": 3.687, "strain_percent": -0.32, "size_of_its_own_step_V": 0.0}}, {"layer": "GaSe-type Ga₂SSe (S–Ga–Ga–Se from the bottom)", "structure": "of GaSe's type", "r²SCAN+rVV10": {"own_lattice_constant_A": 3.664, "strain_percent": 0.31, "size_of_its_own_step_V": 0.214}}], "symmetry": "The two hollow stackings aren't related by symmetry, so they can differ in energy, and their dipoles needn't be opposite.", "lattice_constant_A": {"r²SCAN+rVV10": 3.675, "rev-vdW-DF2": 3.702, "optB86b-vdW": 3.696, "LDA": 3.648}, "binding_energy_in_the_lower_hollow_meV_per_A2": {"r²SCAN+rVV10": 16.16, "LDA": 10.71}, "stackings": {"first hollow": {"sites": "AbC AbbA", "spacing_A": {"r²SCAN+rVV10": 3.104, "rev-vdW-DF2": 2.957, "optB86b-vdW": 2.963, "LDA": 2.758}, "potential's_step_mV": {"r²SCAN+rVV10": 353.6, "rev-vdW-DF2": 394.3, "optB86b-vdW": 390.2, "LDA": 395.9, "HSE06-D3(BJ)": 328.9}, "upward_force_left_on_the_upper_layer_eV_per_A_per_cell": {"HSE06-D3(BJ)": -0.101}, "electrons_moved_up_1e12_per_cm2": {"r²SCAN+rVV10": [-3.67]}, "shear_mode_of_rigid_layers_per_cm": {"r²SCAN+rVV10": 15.3, "rev-vdW-DF2": 17.3, "optB86b-vdW": 17.2, "LDA": 21.0}, "breathing_mode_of_rigid_layers_per_cm": {"r²SCAN+rVV10": 23.5, "rev-vdW-DF2": 23.4, "optB86b-vdW": 23.6, "LDA": 23.7}, "gap_eV": {"r²SCAN+rVV10": 1.488, "rev-vdW-DF2": 1.2, "rev-vdW-DF2 with spin–orbit coupling": 1.087, "optB86b-vdW": 1.225, "LDA": 1.139, "HSE06": 1.94}, "valence_and_conduction_edges_against_the_vacuum_above_eV": {"r²SCAN+rVV10": [-5.484, -3.996], "rev-vdW-DF2": [-5.32, -4.12], "rev-vdW-DF2 with spin–orbit coupling": [-5.205, -4.118], "optB86b-vdW": [-5.283, -4.059], "LDA": [-5.193, -4.053], "HSE06": [-5.735, -3.796]}, "their_places": {"r²SCAN+rVV10": ["0.21 of the way from Γ to K, with 72% and 28% on the layers from the bottom", "0.48 of the way from Γ to M, with 96% and 4% on the layers from the bottom"], "rev-vdW-DF2 with spin–orbit coupling": ["0.24 of the way from Γ to K, with 80% and 20% on the layers from the bottom", "0.48 of the way from Γ to M, with 94% and 6% on the layers from the bottom"], "HSE06": ["0.20 of the way from Γ to M, with 73% and 27% on the layers from the bottom", "0.48 of the way from Γ to M, with 96% and 4% on the layers from the bottom"]}}, "second hollow": {"sites": "AbC BccB", "energy_over_the_first_hollow_meV_per_cell": {"r²SCAN+rVV10": 0.16, "optB86b-vdW": 8.86, "LDA": 12.0, "HSE06-D3(BJ)": 13.33}, "spacing_A": {"r²SCAN+rVV10": 3.196, "rev-vdW-DF2": 3.123, "optB86b-vdW": 3.123, "LDA": 3.007}, "potential's_step_mV": {"r²SCAN+rVV10": 278.9, "rev-vdW-DF2": 314.4, "optB86b-vdW": 311.7, "LDA": 283.8, "HSE06-D3(BJ)": 257.5}, "upward_force_left_on_the_upper_layer_eV_per_A_per_cell": {"HSE06-D3(BJ)": -0.098}, "electrons_moved_up_1e12_per_cm2": {"r²SCAN+rVV10": [-1.86]}, "shear_mode_of_rigid_layers_per_cm": {"r²SCAN+rVV10": 13.6, "rev-vdW-DF2": 13.0, "optB86b-vdW": 13.2, "LDA": 13.9}, "breathing_mode_of_rigid_layers_per_cm": {"r²SCAN+rVV10": 26.3, "rev-vdW-DF2": 26.5, "optB86b-vdW": 26.5, "LDA": 27.5}, "gap_eV": {"r²SCAN+rVV10": 1.504, "rev-vdW-DF2": 1.247, "rev-vdW-DF2 with spin–orbit coupling": 1.121, "optB86b-vdW": 1.271, "LDA": 1.215, "HSE06": 1.937}, "valence_and_conduction_edges_against_the_vacuum_above_eV": {"r²SCAN+rVV10": [-5.582, -4.078], "rev-vdW-DF2": [-5.457, -4.21], "rev-vdW-DF2 with spin–orbit coupling": [-5.327, -4.205], "optB86b-vdW": [-5.417, -4.146], "LDA": [-5.413, -4.198], "HSE06": [-5.808, -3.871]}, "their_places": {"r²SCAN+rVV10": ["0.17 of the way from Γ to K, with 72% and 28% on the layers from the bottom", "0.72 of the way from Γ to K, with 99% and 1% on the layers from the bottom"], "rev-vdW-DF2 with spin–orbit coupling": ["0.17 of the way from Γ to K, with 88% and 12% on the layers from the bottom", "0.48 of the way from Γ to M, with 94% and 6% on the layers from the bottom"], "HSE06": ["Γ, with 100% and 0% on the layers from the bottom", "0.44 of the way from Γ to M, with 97% and 3% on the layers from the bottom"]}}, "bridge": {"sites": "midway between the hollows", "energy_over_the_first_hollow_meV_per_cell": {"r²SCAN+rVV10": 15.88, "LDA": 26.07, "HSE06-D3(BJ)": 33.29}, "spacing_A": {"r²SCAN+rVV10": 3.281, "LDA": 3.073}, "potential's_step_mV": {"r²SCAN+rVV10": 311.3, "LDA": 329.2, "HSE06-D3(BJ)": 290.6}, "upward_force_left_on_the_upper_layer_eV_per_A_per_cell": {"HSE06-D3(BJ)": -0.096}}, "eclipsed": {"sites": "AbC CaaC", "energy_over_the_first_hollow_meV_per_cell": {"r²SCAN+rVV10": 73.52, "optB86b-vdW": 82.57, "LDA": 75.79, "HSE06-D3(BJ)": 130.14}, "spacing_A": {"r²SCAN+rVV10": 3.844, "rev-vdW-DF2": 3.756, "optB86b-vdW": 3.748, "LDA": 3.717}, "potential's_step_mV": {"r²SCAN+rVV10": 281.6, "rev-vdW-DF2": 337.0, "optB86b-vdW": 337.1, "LDA": 293.9, "HSE06-D3(BJ)": 271.2}, "upward_force_left_on_the_upper_layer_eV_per_A_per_cell": {"HSE06-D3(BJ)": -0.081}}}, "sliding_between_the_hollows": {"change_in_the_step_from_the_first_to_the_second_mV": {"r²SCAN+rVV10": -74.7, "rev-vdW-DF2": -79.9, "optB86b-vdW": -78.5, "LDA": -112.2, "HSE06-D3(BJ)": -71.4}, "half_the_change_in_polarisation_pC_per_m": {"r²SCAN+rVV10": 0.331, "rev-vdW-DF2": 0.354, "optB86b-vdW": 0.348, "LDA": 0.497, "HSE06-D3(BJ)": 0.316}, "methods_agree_on_that_change's_sign": "yes", "methods_agree_on_the_lower_hollow": "too small to tell in some", "barrier_from_the_lower_hollow_meV_per_cell": {"r²SCAN+rVV10": 15.94, "LDA": 26.07}, "barrier_from_the_lower_hollow_meV_per_A2": {"r²SCAN+rVV10": 1.362, "LDA": 2.263}, "barrier_from_the_higher_hollow_meV_per_cell": {"r²SCAN+rVV10": 15.78, "LDA": 14.08}, "largest_shear_stress_out_of_the_lower_hollow_MPa": {"r²SCAN+rVV10": 347.0, "optB86b-vdW": 438.0, "LDA": 581.0}}, "r²SCAN+rVV10_along_the_long_diagonal": {"shift_from_the_eclipsed_stacking_A": [0.0, 1.061, 2.122, 2.652, 3.183, 3.713, 4.244, 5.305], "energy_meV_per_cell": [73.52, 47.57, 0.0, 9.71, 15.88, 8.62, 0.16, 46.28], "spacing_A": [3.844, 3.56, 3.104, 3.2, 3.281, 3.246, 3.196, 3.559], "potential's_step_mV": [281.6, 302.8, 353.6, 336.7, 311.3, 289.8, 278.9, 291.6]}, "r²SCAN+rVV10_structure_in_the_first_hollow": {"cell_A": [[3.1829, -1.8377, 0.0], [3.1829, 1.8377, 0.0], [0.0, 0.0, 25.0]], "fractional_positions": {"Se": "0.0000 0.0000 0.2910; 0.6667 0.6667 0.3976; 0.0000 0.0000 0.7082", "Pt": "0.3333 0.3333 0.3445", "S": "0.0000 0.0000 0.5218", "Ga": "0.3333 0.3333 0.5629; 0.3333 0.3333 0.6603"}}, "run_times": ["r²SCAN+rVV10 relaxation in VASP, 10 runs (3 to 4 atoms): 47 to 804 s each on 8 vCPUs (AMD EPYC, Intel Xeon).", "r²SCAN+rVV10 relaxation in VASP, 10 runs (4 to 7 atoms): 542 to 1,848 s each on 16 vCPUs (AMD EPYC, Intel Xeon).", "r²SCAN+rVV10 single point and bands in VASP, 2 runs (7 atoms): 268 to 305 s each on 32 vCPUs (AMD EPYC).", "r²SCAN+rVV10 single points in VASP, 2 runs (7 atoms): 851 to 1,192 s each on 16 vCPUs (AMD EPYC, Intel Xeon).", "rev-vdW-DF2 relaxation in VASP, 13 runs (3 to 7 atoms): 28 to 310 s each on 8 vCPUs (AMD EPYC, Intel Xeon).", "rev-vdW-DF2 relaxation in VASP, 5 runs (7 atoms): 232 to 460 s each on 16 vCPUs (AMD EPYC, Intel Xeon).", "rev-vdW-DF2 single point and bands in VASP, 2 runs (7 atoms): 180 to 266 s each on 16 vCPUs (AMD EPYC).", "rev-vdW-DF2 single point and bands with spin–orbit coupling in VASP, 2 runs (7 atoms): 452 to 511 s each on 32 vCPUs (AMD EPYC, Intel Xeon).", "rev-vdW-DF2 single points in VASP, 2 runs (7 atoms): 599 to 611 s each on 8 vCPUs (AMD EPYC).", "optB86b-vdW relaxation in VASP, 13 runs (3 to 7 atoms): 35 to 441 s each on 8 vCPUs (AMD EPYC, Intel Xeon).", "optB86b-vdW relaxation in VASP, 5 runs (7 atoms): 271 to 395 s each on 16 vCPUs (AMD EPYC, Intel Xeon).", "optB86b-vdW single point and bands in VASP, 2 runs (7 atoms): 117 to 164 s each on 16 vCPUs (AMD EPYC).", "optB86b-vdW single points in VASP, 2 runs (7 atoms): 577 to 578 s each on 8 vCPUs (AMD EPYC).", "LDA relaxation in VASP, 13 runs (3 to 7 atoms): 22 to 411 s each on 8 vCPUs (AMD EPYC, Intel Xeon).", "LDA relaxation in VASP, 5 runs (7 atoms): 220 to 448 s each on 16 vCPUs (AMD EPYC, Intel Xeon).", "LDA single point and bands in VASP, 2 runs (7 atoms): 200 to 264 s each on 16 vCPUs (AMD EPYC).", "LDA single points in VASP, 2 runs (7 atoms): 416 to 493 s each on 8 vCPUs (AMD EPYC).", "HSE06-D3(BJ) single point in VASP, 4 runs (7 atoms): 1,379 to 3,548 s each on 32 vCPUs (AMD EPYC).", "r²SCAN+rVV10 single points with spin in VASP, 2 runs (7 atoms): 377 to 485 s each on 16 vCPUs (AMD EPYC).", "r²SCAN+rVV10 single points of the layers, together and alone, in VASP, 2 runs (7 atoms): 268 to 352 s each on 16 vCPUs (AMD EPYC).", "r²SCAN+rVV10 relaxation in VASP (7 atoms): 470 s on 32 vCPUs (AMD EPYC)."]}